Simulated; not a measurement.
{"step": "TiHCl* → TiCl* + H*", "face": "TiN(100)", "about": "Part of a network of reactions for the thermal atomic layer deposition of TiN on itself. The slab was cut from the crystal at rev-vdW-DF2's lattice (a = 4.230 Å), and is 6.4 Å thick, with its lowest 50% of atoms held and N and Ti outermost. In rev-vdW-DF2 it had the lowest surface energy of 6 endings with the film's own formula, of 6 low-index faces that aren't polar, each in its smallest cell. In rev-vdW-DF2's tests of this slab with Cl, CO and an adatom, a finer k-mesh than the energies' moved an energy of adsorption by up to 0.03 eV (1.4%), a wider cell (where the site was the same) by 0.010 eV (0.5%), and more held layers by 0.12 eV (6.2%), where the percentages are of those energies' mean size. Its low work function can bring the program's warning of density in the vacuum, but 7.5 Å more vacuum moved the energies of NH₃, NH₂ and Br by under 0.001 eV (0.1% of their binding). Vibrations are taken on a rigid slab, so by the reduced mass the stretch of a bond to one of its N, other than H's, can be a quarter or more too low.", "method": "Plane-wave PAW DFT in our DFT code. rev-vdW-DF2 made the structures and vibrations, from starts that learned potentials proposed, and r²SCAN+rVV10, optB88-vdW and RPBE are single points on those structures. optB88-vdW is close kin to rev-vdW-DF2, so their agreement shows little, and RPBE has no dispersion, so it binds large fragments too weakly. A star marks what is adsorbed. Each fragment is alone in its cell on a clean face, where a film that grows is crowded and rough. Energies are electronic, with no zero-point energy unless they say so. The slab is Ti48N48, with its lowest 48 atoms held, in a cell of 1.07 nm² by 22.5 Å, with a dipole correction. Its k-mesh is 2×2 shifted for structures and 3×3 for energies, which are extrapolated from a Gaussian smearing of 0.2 eV. Each energy had a search for lower electronic states. rev-vdW-DF2's also tested for a magnet, and the other methods have spin only where it found one. Wavenumbers are with the slab held still, so by the reduced mass the stretch of a bond to one of its atoms is too low, by up to about half where that atom is much the lighter. Reactants and products are each at their lowest found, and apart, from runs that aren't among those timed here. Atoms count as bonded within 1.22 times the sum of their covalent radii plus 0.1 Å, and hollows of different stacking aren't told apart.", "search": "The learned potential PET-MAD began 18 scans and 40 guesses with the bonds half made, and refined the lowest, which it also tried at 24 other places. Another learned potential climbed from 32 copies of the lowest tops. DFT tried 2 of the lowest paths, and a lower one may exist. Moves between sites and conformers are taken to be faster than the step. One calculator jumped between all these structures, which is the likely cause of any warning on its trajectory's energy.", "known_errors": ["Against 15 barriers of small molecules on Ru, Rh, Ir and NiAl, derived from measurements (three are those of functionals that match molecular beams, one of them RPBE), the mean absolute error was 0.41 eV (46% of the mean size) in rev-vdW-DF2, 0.50 (55%) in r²SCAN+rVV10, 0.35 (39%) in optB88-vdW and 0.16 (18%) in RPBE. On average rev-vdW-DF2 put the 7 from the gas 0.56 eV (77%) too low, the 5 splittings on the surface 0.29 eV (31%) too low and the 3 recombinations 0.28 eV (22%) too high. In rev-vdW-DF2, 29 differences between them of over 0.2 eV (0.87 on average) were 58% off, and 86% had the right sign. So rev-vdW-DF2 missed our pass mark (0.2 eV and 25%, with differences under 50% off and 85% right in sign). RPBE met it. Trends between faces are barely tested. No measured case had a halogen, a precursor or a large ligand, or was on Mo or a silicide.", "In all 26 whole reactions that were checked against tabulated enthalpies (of metal halides, carbonyls and RuO₄), all four methods put the way from the gaseous precursor to the film too far uphill, by a mean 1.6 to 1.9 eV a molecule (47% to 57% of the mean size). Their spread doesn't show this error, and how it's shared among the steps is unknown.", "A random 162 steps were searched again on PET-MAD alone, about three times as hard and from another seed. In rev-vdW-DF2 its top was over 0.1 eV lower (about 14% of a typical barrier) in 24, and that much higher in 11. Only 10 of the lower ones were converged saddles that lead to the products, and those were at most 0.5 eV lower.", "As a test of the program alone, VASP made r²SCAN+rVV10 single points on the same structures for 1099 steps of smaller fragments without spin. Its barriers differed from our DFT code's by a mean 0.004 eV (0.6% of their mean size), and by at most 0.03."], "outcome": "The top is a saddle that was converged on DFT's forces, with a negative curvature along its mode. DFT relaxations from its two sides gave the structures before and after it. Those could stop at 0.05 eV/Å, so either may be a shelf and no true minimum.", "top_above_the_reactants_eV": {"rev-vdW-DF2": 1.56, "r²SCAN+rVV10": 1.54, "optB88-vdW": 1.53, "RPBE": 1.52, "range": "0.04 eV, 3% of their mean size (0.03 eV without RPBE)"}, "reaction_energy_eV": {"rev-vdW-DF2": 1.38, "r²SCAN+rVV10": 1.23, "optB88-vdW": 1.33, "RPBE": 1.27, "range": "0.15 eV, 12% of their mean size (0.15 eV without RPBE)", "signs": "agree"}, "rates": {"about": "By transition-state theory, at kT/h over the highest in free energy of the top and the two sides, with no tunnelling, diffusion or count of equivalent paths. Where two fragments meet, a constant is per site, and is to be multiplied by both coverages. The adsorbate's atoms vibrate harmonically on a rigid slab, with imaginary modes and those under 50 cm⁻¹ raised to that, which understates the entropy of what is loosely bound.", "°C": [200, 300, 400], "forward": {"rev-vdW-DF2_zero_point_change_to_the_top_eV": -0.04, "rev-vdW-DF2_prefactor_over_the_top_at_300_°C_per_s": "3.1e+12", "log10_rate_constant_per_s": {"rev-vdW-DF2": [-3.7, -0.8, 1.2], "r²SCAN+rVV10": [-3.6, -0.7, 1.3], "optB88-vdW": [-3.4, -0.6, 1.4], "RPBE": [-3.3, -0.5, 1.5], "range": [0.4, 0.3, 0.3], "range_without_RPBE": [0.3, 0.2, 0.2]}}, "backward": {"rev-vdW-DF2_zero_point_change_to_the_top_eV": 0.0, "rev-vdW-DF2_prefactor_over_the_top_at_300_°C_per_s": "1.2e+12", "log10_rate_constant_per_s": {"rev-vdW-DF2": [10.2, 10.5, 10.7], "r²SCAN+rVV10": [8.7, 9.3, 9.7], "optB88-vdW": [10.0, 10.4, 10.7], "RPBE": [9.5, 9.9, 10.2], "range": [1.5, 1.2, 1.0], "range_without_RPBE": [1.5, 1.2, 1.0]}}}, "in_rev-vdW-DF2": {"apart": {"TiHCl*": "Ti to 1 N and 4 Ti; Cl to 1 Ti; H to 1 Ti", "TiCl*": "Ti to 1 N and 4 Ti; Cl to 1 Ti", "H*": "H to 1 Ti"}, "along_the_path": {"before": {"eV_against_the_top_on_the_structures_mesh": -1.57, "parting_Ti1–H3_Å": 1.85, "bonded": "Ti to 1 N and 4 Ti; Cl to 1 Ti; H to 1 Ti"}, "top": {"eV_against_the_top_on_the_structures_mesh": 0.0, "parting_Ti1–H3_Å": 4.16, "bonded": "Ti to 1 N and 4 Ti; Cl to 1 Ti; H to 1 Ti"}, "after": {"eV_against_the_top_on_the_structures_mesh": -0.11, "parting_Ti1–H3_Å": 4.8, "bonded": "Ti to 1 N and 4 Ti; Cl to 1 Ti; H to 1 Ti"}}, "at_the_top": {"bonds_to_the_slab_Å": {"Ti1–N(s)": [1.89], "Ti1–Ti(s)": [2.56, 2.73, 3.19, 3.4], "Cl2–Ti(s)": [2.71], "H3–Ti(s)": [1.77]}, "own_bonds_Å": {"Ti1–Cl2": 2.34}, "bader_charge_e": -0.21, "bader_charges_e": {"Ti1": 1.0, "Cl2": -0.7, "H3": -0.51}, "work_function_eV": {"clean": 3.17, "with_it": 3.86}, "d_band_centre_of_the_bonded_atoms_when_clean_eV": 0.79, "moment_of_the_cell_μB": 0.63, "largest_move_of_a_slab_atom_Å": 0.23, "wavenumbers_cm-1": "27 71 123 171 298 333 463 475 1451", "structure_Å": "Ti1 0.00 0.00 1.77; Cl2 1.92 1.03 2.62; H3 -3.50 -2.25 1.86; Ti(s) -0.18 2.82 -0.12; Ti(s) 2.39 1.10 -0.05; Ti(s) -1.94 0.31 -0.12; Ti(s) 0.77 -1.53 -0.14; N(s) 0.23 0.64 0.01; Ti(s) -3.47 -2.23 0.08"}}, "doubts": ["Some of these results are doubtful; see the notes after them."], "notes_on_the_results": {"doubts": ["On a rigid slab the saddle has no imaginary mode, so its lowest one is left out of the rates."]}, "run_times": ["a search for a fragment's poses with the learned potential PET-MAD (99 atoms): 219 s on 16 vCPUs (Intel Xeon).", "a search for a step's saddles with the learned potential PET-MAD (99 atoms): 582 s on 16 vCPUs (Intel Xeon).", "rev-vdW-DF2 search for a saddle and its ends in our DFT code, with the learned potential PET-MAD choosing the steps (99 atoms): 2,342 s on 16 vCPUs (Intel Xeon).", "rev-vdW-DF2 relaxation of a slab in our DFT code (96 atoms): 72 s on 16 vCPUs (Intel Xeon).", "rev-vdW-DF2 single point on a slab in our DFT code, with a search for lower electronic states, 3 runs (96 to 99 atoms): 50 to 377 s each on 16 vCPUs (AMD EPYC, Intel Xeon).", "r²SCAN+rVV10 single point on a slab in our DFT code, with a search for lower electronic states, 2 runs (96 to 99 atoms): 131 to 805 s each on 16 vCPUs (AMD EPYC, Intel Xeon).", "optB88-vdW single point on a slab in our DFT code, with a search for lower electronic states, 2 runs (96 to 99 atoms): 105 to 341 s each on 16 vCPUs (AMD EPYC, Intel Xeon).", "RPBE single point on a slab in our DFT code, with a search for lower electronic states, 2 runs (96 to 99 atoms): 47 to 314 s each on 16 vCPUs (AMD EPYC, Intel Xeon).", "searches for saddles and their ends with a learned potential, and not DFT (99 atoms): 16 s on one shared H100.", "rev-vdW-DF2 force constants of an adsorbate by finite differences in our DFT code (99 atoms): 666 s on 16 vCPUs (Intel Xeon)."]}